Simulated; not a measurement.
{"series": "Hf0.5Zr0.5O2 with 2n La on cation sites and n anion vacancies, in a cell of 32 formula units, stress-free", "what_changes": "the number n", "about": "These values are gathered from the members' own records, and the series may have further members that aren't given here. A pair of members is compared in the methods that have both. The methods disagree on it if two put it in opposite orders, each by more than any stated margin, and it's otherwise too close to tell if one is within that margin. Signs are counted likewise. A percentage is null where the mean size is within the margin. Agreement between methods doesn't show that they're right.", "quantities": [{"quantity": "the monoclinic (P2₁/c) phase's energy over the polar phase's, in meV per formula unit", "methods_and_checks": ["DFT, from structures that the learned potential PET-MAD proposed. Each semilocal functional has its own relaxations, and any other method is a single point on those of r²SCAN+rVV10. The nearest checks against measurements follow, for r²SCAN+rVV10. The tetragonal phase's energy over the monoclinic's at 0 K, against the heats of that change in hot HfO2 and ZrO2: 28% too high on 2 values (mark 30%); the change is 98% off. This missed our marks. Whether the dopants with which one lab found a high remanent polarisation (Y, La, Sr, Ba, Nd, Sm and Er) favour polar over monoclinic HfO2, at 6.25%, more than those with a low one (Al, Ga, In, Mg, Co and Ni): 42 of 42 pairs go the right way. This met our marks. The order within either group wasn't tested. Which way HfO2's phases move with more Y, Sr, Ba, Mg or Ce, against experiment: 5 of 6 go the right way. This met our marks. The wrong one is Mg's."], "members": [{"member": "n = 0 (Hf16Zr16O64)", "r²SCAN+rVV10": -38.9, "r²SCAN": -55.7, "PBEsol": -56.4, "LDA": -44.2, "HSE06": -65.6}, {"member": "n = 1 (Hf15Zr15La2O63)", "r²SCAN+rVV10": -11.5, "r²SCAN": -26.1, "PBEsol": -28.0, "LDA": -16.0, "HSE06": -34.9}, {"member": "n = 2 (Hf14Zr14La4O62)", "r²SCAN": -15.9, "PBEsol": -15.6, "LDA": -1.3, "HSE06": -27.5}, {"member": "n = 3 (Hf13Zr13La6O61)", "note": "Its own record lists a doubt. The cell that is listed as the polar phase is strongly distorted, and lies 26% of the way to another variant of itself.", "r²SCAN": 11.5, "PBEsol": 13.2, "LDA": 31.8, "HSE06": -0.4}]}, {"quantity": "the tetragonal (P4₂/nmc) phase's energy over the polar phase's, in meV per formula unit", "methods_and_checks": ["DFT, from structures that the learned potential PET-MAD proposed. Each semilocal functional has its own relaxations, and any other method is a single point on those of r²SCAN+rVV10. The nearest checks against measurements follow, for r²SCAN+rVV10. The tetragonal phase's energy over the monoclinic's at 0 K, against the heats of that change in hot HfO2 and ZrO2: 28% too high on 2 values (mark 30%); the change is 98% off. This missed our marks. Whether the dopants with which one lab found a high remanent polarisation (Y, La, Sr, Ba, Nd, Sm and Er) favour polar over monoclinic HfO2, at 6.25%, more than those with a low one (Al, Ga, In, Mg, Co and Ni): 42 of 42 pairs go the right way. This met our marks. The order within either group wasn't tested. Which way HfO2's phases move with more Y, Sr, Ba, Mg or Ce, against experiment: 5 of 6 go the right way. This met our marks. The wrong one is Mg's."], "members": [{"member": "n = 0 (Hf16Zr16O64)", "r²SCAN+rVV10": 53.9, "r²SCAN": 56.4, "PBEsol": 50.5, "LDA": 39.2, "HSE06": 54.2}, {"member": "n = 1 (Hf15Zr15La2O63)", "note": "Its own record lists a doubt. The cell that is listed as tetragonal is so only on average. It has distorted with the cell's own period, and only 61% of the Hf and Zr that could have eight bonds keep them. An undistorted tetragonal phase would lie higher.", "r²SCAN+rVV10": 17.1, "r²SCAN": 18.8, "PBEsol": 14.4, "LDA": 4.9, "HSE06": 16.8}, {"member": "n = 2 (Hf14Zr14La4O62)", "note": "Its own record lists a doubt. The cell that is listed as tetragonal is so only on average. It has distorted with the cell's own period, and only 43% of the Hf and Zr that could have eight bonds keep them. An undistorted tetragonal phase would lie higher.", "r²SCAN": -25.2, "PBEsol": -30.2, "LDA": -42.0, "HSE06": -27.5}, {"member": "n = 3 (Hf13Zr13La6O61)", "note": "In r²SCAN+rVV10 the tetragonal cell is nearer to the cubic phase than to the tetragonal one. Its own record lists a doubt. The cell that is listed as the polar phase is strongly distorted, and lies 26% of the way to another variant of itself. The cell that is listed as tetragonal is so only on average. It has distorted with the cell's own period, and only 25% of the Hf and Zr that could have eight bonds keep them. An undistorted tetragonal phase would lie higher. In r²SCAN, the tetragonal phase distorted past our own limits for counting it as that phase.", "PBEsol": -69.5, "LDA": -79.9, "HSE06": -70.3}]}, {"quantity": "the polar phase's gap, in eV", "methods_and_checks": ["DFT, from structures that the learned potential PET-MAD proposed. Each semilocal functional has its own relaxations, and any other method is a single point on those of r²SCAN+rVV10. The gap counts a defect's level. The nearest checks against measurements follow. The HSE06 gap, against a film of Hf0.5Zr0.5O2: 6% too high on 1 value (mark 10%). This met our marks."], "members": [{"member": "n = 0 (Hf16Zr16O64)", "r²SCAN+rVV10": 4.58, "r²SCAN": 4.58, "PBEsol": 4.03, "LDA": 4.05, "HSE06": 5.72}, {"member": "n = 1 (Hf15Zr15La2O63)", "r²SCAN+rVV10": 3.94, "r²SCAN": 3.98, "PBEsol": 3.48, "LDA": 3.45, "HSE06": 5.01}, {"member": "n = 2 (Hf14Zr14La4O62)", "r²SCAN+rVV10": 4.25, "r²SCAN": 4.24, "PBEsol": 3.71, "LDA": 3.66, "HSE06": 5.36}, {"member": "n = 3 (Hf13Zr13La6O61)", "note": "Its own record lists a doubt. The cell that is listed as the polar phase is strongly distorted, and lies 26% of the way to another variant of itself.", "r²SCAN+rVV10": 4.08, "r²SCAN": 4.22, "PBEsol": 3.74, "LDA": 3.71, "HSE06": 5.19}], "agreement": {"margin": 0.03, "all methods": {"on_each_member's_sign": {"agree": 4, "disagree": 0}, "on_each_pair's_order": {"agree": 5, "disagree": 1}}, "r²SCAN against r²SCAN+rVV10": {"on_each_member's_sign": {"agree": 4, "disagree": 0}, "on_each_pair's_order": {"agree": 5, "disagree": 0, "too_close_to_tell": 1}, "mean_difference": 0.0425, "mean_absolute_difference_as_percent_of_the_mean_size": 1.1, "mean_absolute_difference_in_changes_between_members_as_percent_of_their_mean_size": 23.4}, "PBEsol against r²SCAN+rVV10": {"on_each_member's_sign": {"agree": 4, "disagree": 0}, "on_each_pair's_order": {"agree": 5, "disagree": 0, "too_close_to_tell": 1}, "mean_difference": -0.472, "mean_absolute_difference_as_percent_of_the_mean_size": 11.2, "mean_absolute_difference_in_changes_between_members_as_percent_of_their_mean_size": 34.0}, "LDA against r²SCAN+rVV10": {"on_each_member's_sign": {"agree": 4, "disagree": 0}, "on_each_pair's_order": {"agree": 5, "disagree": 1}, "mean_difference": -0.495, "mean_absolute_difference_as_percent_of_the_mean_size": 11.8, "mean_absolute_difference_in_changes_between_members_as_percent_of_their_mean_size": 33.5}, "HSE06 against r²SCAN+rVV10": {"on_each_member's_sign": {"agree": 4, "disagree": 0}, "on_each_pair's_order": {"agree": 6, "disagree": 0}, "mean_difference": 1.11, "mean_absolute_difference_as_percent_of_the_mean_size": 26.3, "mean_absolute_difference_in_changes_between_members_as_percent_of_their_mean_size": 10.0}}}, {"quantity": "the barrier to uniform reversal by the tetragonal structure, in meV per formula unit", "methods_and_checks": ["DFT, from structures that the learned potential PET-MAD proposed. Each semilocal functional has its own relaxations, and any other method is a single point on those of r²SCAN+rVV10. A barrier is its top over the starting state, so it leaves out the larger climb from any lower structure on the way. Barriers have no measured values. The nearest checks against measurements follow, for r²SCAN+rVV10. The steepest slope of a uniform reversal's energy against its polarisation, on the route where it's least, against the coercive fields along c of (111) HfO2 films with Ce, Y or Zr: 7.7 times as large on 5 values (mark 50%). This missed our marks. Films switch by nuclei and moving walls."], "members": [{"member": "n = 0 (Hf16Zr16O64)", "r²SCAN+rVV10": 62.2, "r²SCAN": 61.1, "PBEsol": 59.2, "LDA": 56.9, "HSE06": 59.4}, {"member": "n = 1 (Hf15Zr15La2O63)", "r²SCAN+rVV10": 58.8, "r²SCAN": 55.0, "PBEsol": 52.1, "LDA": 50.6, "HSE06": 52.4}, {"member": "n = 2 (Hf14Zr14La4O62)", "note": "No value, as the reversed state relaxed to a structure nearer to the tetragonal phase."}, {"member": "n = 3 (Hf13Zr13La6O61)", "note": "No value, as the reversed state relaxed to a structure nearer to the tetragonal phase."}], "agreement": {"margin": 2.0, "all methods": {"on_each_member's_sign": {"agree": 2, "disagree": 0}, "on_each_pair's_order": {"agree": 1, "disagree": 0}}, "r²SCAN against r²SCAN+rVV10": {"on_each_member's_sign": {"agree": 2, "disagree": 0}, "on_each_pair's_order": {"agree": 1, "disagree": 0}, "mean_difference": -2.45, "mean_absolute_difference_as_percent_of_the_mean_size": 4.0, "mean_absolute_difference_in_changes_between_members_as_percent_of_their_mean_size": 79.4}, "PBEsol against r²SCAN+rVV10": {"on_each_member's_sign": {"agree": 2, "disagree": 0}, "on_each_pair's_order": {"agree": 1, "disagree": 0}, "mean_difference": -4.85, "mean_absolute_difference_as_percent_of_the_mean_size": 8.0, "mean_absolute_difference_in_changes_between_members_as_percent_of_their_mean_size": 108.8}, "LDA against r²SCAN+rVV10": {"on_each_member's_sign": {"agree": 2, "disagree": 0}, "on_each_pair's_order": {"agree": 1, "disagree": 0}, "mean_difference": -6.75, "mean_absolute_difference_as_percent_of_the_mean_size": 11.2, "mean_absolute_difference_in_changes_between_members_as_percent_of_their_mean_size": 85.3}, "HSE06 against r²SCAN+rVV10": {"on_each_member's_sign": {"agree": 2, "disagree": 0}, "on_each_pair's_order": {"agree": 1, "disagree": 0}, "mean_difference": -4.6, "mean_absolute_difference_as_percent_of_the_mean_size": 7.6, "mean_absolute_difference_in_changes_between_members_as_percent_of_their_mean_size": 105.9}}}, {"quantity": "the barrier to uniform reversal across the cation planes, in meV per formula unit", "methods_and_checks": ["DFT, from structures that the learned potential PET-MAD proposed. Each semilocal functional has its own relaxations, and any other method is a single point on those of r²SCAN+rVV10. A barrier is its top over the starting state, so it leaves out the larger climb from any lower structure on the way. Barriers have no measured values. The nearest checks against measurements follow, for r²SCAN+rVV10. The steepest slope of a uniform reversal's energy against its polarisation, on the route where it's least, against the coercive fields along c of (111) HfO2 films with Ce, Y or Zr: 7.7 times as large on 5 values (mark 50%). This missed our marks. Films switch by nuclei and moving walls."], "members": [{"member": "n = 0 (Hf16Zr16O64)", "r²SCAN+rVV10": 148.2, "r²SCAN": 161.8, "PBEsol": 152.4, "LDA": 148.3, "HSE06": 181.5}, {"member": "n = 1 (Hf15Zr15La2O63)", "r²SCAN+rVV10": 136.1, "r²SCAN": 146.6, "PBEsol": 137.1, "LDA": 134.4, "HSE06": 164.3}, {"member": "n = 2 (Hf14Zr14La4O62)", "note": "Its own record lists a doubt. On the route across the cation planes, in r²SCAN+rVV10, r²SCAN, PBEsol and LDA, an atom ends on another site than its own, as when it fills a vacancy. That hop is part of the route's energies and of the charge that it moves.", "r²SCAN+rVV10": 173.0, "r²SCAN": 178.1, "PBEsol": 168.8, "LDA": 172.9, "HSE06": 193.7}, {"member": "n = 3 (Hf13Zr13La6O61)", "note": "No value, as the reversed state relaxed to a structure nearer to the tetragonal phase."}], "agreement": {"margin": 2.0, "all methods": {"on_each_member's_sign": {"agree": 3, "disagree": 0}, "on_each_pair's_order": {"agree": 3, "disagree": 0}}, "r²SCAN against r²SCAN+rVV10": {"on_each_member's_sign": {"agree": 3, "disagree": 0}, "on_each_pair's_order": {"agree": 3, "disagree": 0}, "mean_difference": 9.73, "mean_absolute_difference_as_percent_of_the_mean_size": 6.4, "mean_absolute_difference_in_changes_between_members_as_percent_of_their_mean_size": 23.0}, "PBEsol against r²SCAN+rVV10": {"on_each_member's_sign": {"agree": 3, "disagree": 0}, "on_each_pair's_order": {"agree": 3, "disagree": 0}, "mean_difference": 0.333, "mean_absolute_difference_as_percent_of_the_mean_size": 2.1, "mean_absolute_difference_in_changes_between_members_as_percent_of_their_mean_size": 22.8}, "LDA against r²SCAN+rVV10": {"on_each_member's_sign": {"agree": 3, "disagree": 0}, "on_each_pair's_order": {"agree": 3, "disagree": 0}, "mean_difference": -0.567, "mean_absolute_difference_as_percent_of_the_mean_size": 0.4, "mean_absolute_difference_in_changes_between_members_as_percent_of_their_mean_size": 4.9}, "HSE06 against r²SCAN+rVV10": {"on_each_member's_sign": {"agree": 3, "disagree": 0}, "on_each_pair's_order": {"agree": 3, "disagree": 0}, "mean_difference": 27.4, "mean_absolute_difference_as_percent_of_the_mean_size": 18.0, "mean_absolute_difference_in_changes_between_members_as_percent_of_their_mean_size": 34.1}}}, {"quantity": "the barrier on the lowest free path found, in meV per formula unit", "methods_and_checks": ["DFT, from structures that the learned potential PET-MAD proposed. Each semilocal functional has its own relaxations, and any other method is a single point on those of r²SCAN+rVV10. A barrier is its top over the starting state, so it leaves out the larger climb from any lower structure on the way. On a free path the rows of atoms needn't reverse in step, so its barrier depends on the cell's size. The main method is r²SCAN+rVV10. The other methods have only the saddle that is highest in the main one. Barriers have no measured values. The nearest checks against measurements follow, for r²SCAN+rVV10. The steepest slope of a uniform reversal's energy against its polarisation, on the route where it's least, against the coercive fields along c of (111) HfO2 films with Ce, Y or Zr: 7.7 times as large on 5 values (mark 50%). This missed our marks. Films switch by nuclei and moving walls."], "members": [{"member": "n = 0 (Hf16Zr16O64)", "r²SCAN+rVV10": 56.8, "r²SCAN": 61.4, "PBEsol": 56.3, "LDA": 55.9}, {"member": "n = 1 (Hf15Zr15La2O63)", "r²SCAN+rVV10": 39.6, "r²SCAN": 45.4, "PBEsol": 41.4, "LDA": 39.4, "HSE06": 52.8}, {"member": "n = 2 (Hf14Zr14La4O62)", "note": "Not every route had a reversed state to search towards. The free path began as the route across the cation planes. Its own record lists a doubt. In LDA no saddle was found near the free path's top, so it has no value there. On the route across the cation planes, in r²SCAN+rVV10, r²SCAN, PBEsol and LDA, an atom ends on another site than its own, as when it fills a vacancy. That hop is part of the route's energies and of the charge that it moves.", "r²SCAN+rVV10": 79.4, "r²SCAN": 75.6, "PBEsol": 70.5, "HSE06": 72.7}, {"member": "n = 3 (Hf13Zr13La6O61)", "note": "No value, for a reason that its own record gives."}]}, {"quantity": "the polarisation that reverses by the tetragonal structure, in μC/cm²", "methods_and_checks": ["DFT, from structures that the learned potential PET-MAD proposed. Each semilocal functional has its own relaxations, and any other method is a single point on those of r²SCAN+rVV10. The nearest checks against measurements follow, for r²SCAN+rVV10. The polarisation by the tetragonal route, against spontaneous ones inferred from Y-doped HfO2 films: 12% off on 3 values (mark 20%). This met our marks. That polarisation, against √3 times the remanent one of (111) HfO2 films with Ce, Y or Zr: 2.1 times as large on 5 values (mark 20%); the changes are 46% off; 2 of 2 go the right way. This missed our marks. A remanent value counts only the part of a film that is polar and switches."], "members": [{"member": "n = 0 (Hf16Zr16O64)", "r²SCAN+rVV10": 53.8, "r²SCAN": 52.0, "PBEsol": 54.5, "LDA": 56.7}, {"member": "n = 1 (Hf15Zr15La2O63)", "r²SCAN+rVV10": 47.2, "r²SCAN": 45.5, "PBEsol": 47.7, "LDA": 49.2}, {"member": "n = 2 (Hf14Zr14La4O62)", "note": "No value, as the reversed state relaxed to a structure nearer to the tetragonal phase."}, {"member": "n = 3 (Hf13Zr13La6O61)", "note": "No value, as the reversed state relaxed to a structure nearer to the tetragonal phase."}], "agreement": {"all methods": {"on_each_member's_sign": {"agree": 2, "disagree": 0}, "on_each_pair's_order": {"agree": 1, "disagree": 0}}, "r²SCAN against r²SCAN+rVV10": {"on_each_member's_sign": {"agree": 2, "disagree": 0}, "on_each_pair's_order": {"agree": 1, "disagree": 0}, "mean_difference": -1.75, "mean_absolute_difference_as_percent_of_the_mean_size": 3.5, "mean_absolute_difference_in_changes_between_members_as_percent_of_their_mean_size": 1.5}, "PBEsol against r²SCAN+rVV10": {"on_each_member's_sign": {"agree": 2, "disagree": 0}, "on_each_pair's_order": {"agree": 1, "disagree": 0}, "mean_difference": 0.6, "mean_absolute_difference_as_percent_of_the_mean_size": 1.2, "mean_absolute_difference_in_changes_between_members_as_percent_of_their_mean_size": 3.0}, "LDA against r²SCAN+rVV10": {"on_each_member's_sign": {"agree": 2, "disagree": 0}, "on_each_pair's_order": {"agree": 1, "disagree": 0}, "mean_difference": 2.45, "mean_absolute_difference_as_percent_of_the_mean_size": 4.9, "mean_absolute_difference_in_changes_between_members_as_percent_of_their_mean_size": 13.6}}}, {"quantity": "the polarisation that reverses across the cation planes, in μC/cm²", "methods_and_checks": ["DFT, from structures that the learned potential PET-MAD proposed. Each semilocal functional has its own relaxations, and any other method is a single point on those of r²SCAN+rVV10. The nearest checks against measurements follow, for r²SCAN+rVV10. The polarisation by the tetragonal route, against spontaneous ones inferred from Y-doped HfO2 films: 12% off on 3 values (mark 20%). This met our marks. That polarisation, against √3 times the remanent one of (111) HfO2 films with Ce, Y or Zr: 2.1 times as large on 5 values (mark 20%); the changes are 46% off; 2 of 2 go the right way. This missed our marks. A remanent value counts only the part of a film that is polar and switches."], "members": [{"member": "n = 0 (Hf16Zr16O64)", "r²SCAN+rVV10": 67.3, "r²SCAN": 68.5, "PBEsol": 67.0, "LDA": 66.7}, {"member": "n = 1 (Hf15Zr15La2O63)", "r²SCAN+rVV10": 65.4, "r²SCAN": 66.7, "PBEsol": 65.7, "LDA": 65.4}, {"member": "n = 2 (Hf14Zr14La4O62)", "note": "Its own record lists a doubt. On the route across the cation planes, in r²SCAN+rVV10, r²SCAN, PBEsol and LDA, an atom ends on another site than its own, as when it fills a vacancy. That hop is part of the route's energies and of the charge that it moves.", "r²SCAN+rVV10": 72.8, "r²SCAN": 73.8, "PBEsol": 73.7, "LDA": 74.8}, {"member": "n = 3 (Hf13Zr13La6O61)", "note": "No value, as the reversed state relaxed to a structure nearer to the tetragonal phase."}], "agreement": {"all methods": {"on_each_member's_sign": {"agree": 3, "disagree": 0}, "on_each_pair's_order": {"agree": 3, "disagree": 0}}, "r²SCAN against r²SCAN+rVV10": {"on_each_member's_sign": {"agree": 3, "disagree": 0}, "on_each_pair's_order": {"agree": 3, "disagree": 0}, "mean_difference": 1.17, "mean_absolute_difference_as_percent_of_the_mean_size": 1.7, "mean_absolute_difference_in_changes_between_members_as_percent_of_their_mean_size": 4.1}, "PBEsol against r²SCAN+rVV10": {"on_each_member's_sign": {"agree": 3, "disagree": 0}, "on_each_pair's_order": {"agree": 3, "disagree": 0}, "mean_absolute_difference_as_percent_of_the_mean_size": 0.7, "mean_absolute_difference_in_changes_between_members_as_percent_of_their_mean_size": 16.2}, "LDA against r²SCAN+rVV10": {"on_each_member's_sign": {"agree": 3, "disagree": 0}, "on_each_pair's_order": {"agree": 3, "disagree": 0}, "mean_difference": 0.467, "mean_absolute_difference_as_percent_of_the_mean_size": 1.3, "mean_absolute_difference_in_changes_between_members_as_percent_of_their_mean_size": 35.1}}}]}